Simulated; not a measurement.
{"formula": "Cu2SnP", "space_group": "Pmmn", "property": "plasma frequency and Fermi velocity", "method": {"name": "r²SCAN", "program": "The DFT code and BoltzTraP2 26.3.1", "known_error": "In our tests on 28 metals, its plasma frequencies missed the measured ones by 13% in the median and were mostly too high, most of all in the magnets Fe and FeSn, at 1.7 and 2.6 times the measured."}, "notes": ["BoltzTraP2 interpolated the bands from 1750 irreducible k-points. The sums over the Fermi surface are at 300 K, without spin–orbit coupling. The plasma frequency is Drude's, unscreened. All electrons are taken to have one mean free path λ, which isn't calculated. Correlations that make electrons heavier are left out.", "The remaining notes are on the crystal's structure and ground state.", "r²SCAN puts grey tin, the reference for Sn, about 0.1 eV per atom too far below white tin, the metal (against the real difference in Mehl et al., arXiv:2010.07168). So a metal's formation energy can be about 0.1 eV too high for each Sn atom, as our fit to measured intermetallics also finds, with a wide scatter. That changes its energy above the hull only where elemental Sn is a competing phase."], "structure": {"origin_choice": 2, "cell": {"a": 3.897, "b": 4.98, "c": 6.723}, "sites": [["Cu", "4e", 0.25, 0.0033, 0.2003], ["Sn", "2a", 0.25, 0.25, 0.5843], ["P", "2b", 0.25, 0.75, 0.8995]], "relaxed_in": "r²SCAN", "starting_structure": "a calculated one from the Alexandria database"}, "values": {"plasma_frequency_eV": 6.27, "rms_fermi_velocity_1e5_m_per_s": 7.62, "resistivity_times_mean_free_path_1e-16_ohm_m2": 10.2, "lowest_plasma_frequency_eV": 5.73, "highest_plasma_frequency_eV": 6.54, "resistivity_times_mean_free_path_along_best_axis_1e-16_ohm_m2": 9.33, "resistivity_times_mean_free_path_along_worst_axis_1e-16_ohm_m2": 11.9}, "ground_state": {"method": "r²SCAN", "program": "dft", "energy_above_hull_meV_per_atom": 110, "magnetic_order": "none"}, "notes_on_the_results": {"notes": ["The plasma frequency is 6.54 eV along a, 6.53 along c and 5.73 along b, with a root mean square of 6.27. On their own k-mesh, these sums have 0.42 states per eV and atom at the Fermi level.", "The resistivity times λ is 9.33 × 10⁻¹⁶ Ω m² along a, 9.62 along c and 11.9 along b, with a harmonic mean of 10.2."]}, "run_times": {"this_property": ["r²SCAN single point with band energies (8 atoms, 336 k-points, bands at 108 k-points): 19 s on 4 vCPUs (AMD EPYC).", "r²SCAN single point with band energies, 7 runs (8 atoms, 336 k-points): from 7 s (bands at 260 k-points) to 16 s (bands at 875 k-points) on 16 vCPUs (AMD EPYC), summing to 84 s.", "BoltzTraP2, band interpolation and Boltzmann transport, 4 runs (8 atoms): from 8 s (5 bands, 108 irreducible k-points) to 23 s (7 bands, 1,750 irreducible k-points) on 4 vCPUs (AMD EPYC), summing to 47 s.", "Together these used 27 vCPU-minutes."]}}